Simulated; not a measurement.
{"formula": "La2Mo3O12", "space_group": "C2/c", "property": "infrared spectrum", "method": {"name": "r²SCAN, from the harmonic vibrations at Γ and the Born charges", "program": "dft", "known_error": "In our tests of r²SCAN on 200 measured infrared and Raman lines of 41 crystals, half of the frequencies were within 1.6% and nine in ten within 7%, soft ones worst, but no intensity was compared with a measurement."}, "notes": ["By symmetry, the optical modes are 25Ag + 26Bg, seen in Raman spectra alone; and 24Au + 24Bu, seen in infrared spectra alone.", "Only a few kinds of bond are examined in naming a mode's motion, so it may also stretch others.", "The lines are at their harmonic, transverse frequencies. Stability away from Γ wasn't calculated. Intensities are areas, averaged over directions and for a mole of the formula as it's written. A relative one has the largest as 100, and is null where symmetry forbids the line. Brackets give the direction of the field that is absorbed. Only the main shares of the kinetic energy are given.", "The remaining notes are on the crystal's structure and ground state.", "In a wide-gap oxide of Ti, V, Nb, Ta, Mo or W, the gap in r²SCAN is typically 0 to 15% below the measured edge of absorption, by our tests."], "values": {"infrared_active_lines": 48, "strongest_line_cm-1": 810, "its_intensity_km_per_mol": 2653, "total_intensity_km_per_mol": 15302, "highest_polar_longitudinal_frequency_cm-1": 952, "lines": [{"frequency_cm-1": 47, "symmetry": "Au (∥ b)", "relative_intensity": 0, "raman_active": false, "kinetic_energy": "La 47%, Mo 34%, O 20%"}, {"frequency_cm-1": 52, "symmetry": "Bg", "relative_intensity": null, "raman_active": true, "kinetic_energy": "Mo 63%, O 26%", "motion": "shifts MoO₄ groups"}, {"frequency_cm-1": 55, "symmetry": "Bu (⊥ b)", "relative_intensity": 0, "raman_active": false, "kinetic_energy": "Mo 38%, La 33%, O 29%", "motion": "shifts MoO₄ groups"}, {"frequency_cm-1": 55, "symmetry": "Ag", "relative_intensity": null, "raman_active": true, "kinetic_energy": "Mo 65%, O 25%", "motion": "shifts MoO₄ groups"}, {"frequency_cm-1": 75, "symmetry": "Bg", "relative_intensity": null, "raman_active": true, "kinetic_energy": "Mo 55%, O 31%", "motion": "shifts MoO₄ groups"}, {"frequency_cm-1": 88, "symmetry": "Bu (⊥ b)", "relative_intensity": 0, "raman_active": false, "kinetic_energy": "Mo 54%, O 38%", "motion": "shifts MoO₄ groups"}, {"frequency_cm-1": 92, "symmetry": "Ag", "relative_intensity": null, "raman_active": true, "kinetic_energy": "La 50%, Mo 36%"}, {"frequency_cm-1": 94, "symmetry": "Au (∥ b)", "relative_intensity": 0, "raman_active": false, "kinetic_energy": "Mo 47%, O 41%", "motion": "shifts MoO₄ groups"}, {"frequency_cm-1": 94, "symmetry": "Ag", "relative_intensity": null, "raman_active": true, "kinetic_energy": "La 43%, Mo 36%, O 21%"}, {"frequency_cm-1": 97, "symmetry": "Bg", "relative_intensity": null, "raman_active": true, "kinetic_energy": "O 49%, La 36%"}, {"frequency_cm-1": 103, "symmetry": "Bu (⊥ b)", "relative_intensity": 1, "raman_active": false, "kinetic_energy": "O 51%, Mo 36%", "motion": "shifts MoO₄ groups"}, {"frequency_cm-1": 104, "symmetry": "Au (∥ b)", "relative_intensity": 0, "raman_active": false, "kinetic_energy": "La 58%, O 32%"}, {"frequency_cm-1": 108, "symmetry": "Bg", "relative_intensity": null, "raman_active": true, "kinetic_energy": "La 59%, O 22%, Mo 19%"}, {"frequency_cm-1": 108, "symmetry": "Ag", "relative_intensity": null, "raman_active": true, "kinetic_energy": "La 75%"}, {"frequency_cm-1": 112, "symmetry": "Bg", "relative_intensity": null, "raman_active": true, "kinetic_energy": "La 51%, Mo 28%, O 21%"}, {"frequency_cm-1": 115, "symmetry": "Au (∥ b)", "relative_intensity": 2, "raman_active": false, "kinetic_energy": "Mo 53%, O 24%, La 22%", "motion": "shifts MoO₄ groups"}, {"frequency_cm-1": 116, "symmetry": "Bu (⊥ b)", "relative_intensity": 5, "raman_active": false, "kinetic_energy": "O 55%, La 35%"}, {"frequency_cm-1": 124, "symmetry": "Bu (⊥ b)", "relative_intensity": 10, "raman_active": false, "kinetic_energy": "La 42%, O 41%, Mo 18%"}, {"frequency_cm-1": 129, "symmetry": "Bg", "relative_intensity": null, "raman_active": true, "kinetic_energy": "O 34%, La 33%, Mo 32%"}, {"frequency_cm-1": 131, "symmetry": "Ag", "relative_intensity": null, "raman_active": true, "kinetic_energy": "O 53%, Mo 30%, La 17%"}, {"frequency_cm-1": 134, "symmetry": "Au (∥ b)", "relative_intensity": 2, "raman_active": false, "kinetic_energy": "O 45%, Mo 33%, La 22%"}, {"frequency_cm-1": 135, "symmetry": "Bu (⊥ b)", "relative_intensity": 11, "raman_active": false, "kinetic_energy": "O 59%, Mo 24%, La 17%"}, {"frequency_cm-1": 138, "symmetry": "Ag", "relative_intensity": null, "raman_active": true, "kinetic_energy": "Mo 41%, O 31%, La 28%", "motion": "shifts MoO₄ groups"}, {"frequency_cm-1": 140, "symmetry": "Bg", "relative_intensity": null, "raman_active": true, "kinetic_energy": "Mo 55%, O 35%", "motion": "shifts MoO₄ groups"}, {"frequency_cm-1": 152, "symmetry": "Bu (⊥ b)", "relative_intensity": 10, "raman_active": false, "kinetic_energy": "O 49%, La 33%, Mo 18%"}, {"frequency_cm-1": 152, "symmetry": "Ag", "relative_intensity": null, "raman_active": true, "kinetic_energy": "La 56%, Mo 23%, O 21%"}, {"frequency_cm-1": 153, "symmetry": "Au (∥ b)", "relative_intensity": 5, "raman_active": false, "kinetic_energy": "O 55%, La 27%, Mo 18%"}, {"frequency_cm-1": 154, "symmetry": "Bg", "relative_intensity": null, "raman_active": true, "kinetic_energy": "La 60%, O 30%"}, {"frequency_cm-1": 164, "symmetry": "Au (∥ b)", "relative_intensity": 3, "raman_active": false, "kinetic_energy": "O 70%, La 17%", "motion": "turns MoO₄ groups"}, {"frequency_cm-1": 174, "symmetry": "Bu (⊥ b)", "relative_intensity": 3, "raman_active": false, "kinetic_energy": "O 58%, Mo 29%"}, {"frequency_cm-1": 187, "symmetry": "Bg", "relative_intensity": null, "raman_active": true, "kinetic_energy": "O 58%, Mo 38%"}, {"frequency_cm-1": 190, "symmetry": "Bu (⊥ b)", "relative_intensity": 6, "raman_active": false, "kinetic_energy": "O 70%, Mo 16%"}, {"frequency_cm-1": 190, "symmetry": "Au (∥ b)", "relative_intensity": 0, "raman_active": false, "kinetic_energy": "O 62%, La 22%, Mo 16%", "motion": "stretches La–O"}, {"frequency_cm-1": 194, "symmetry": "Ag", "relative_intensity": null, "raman_active": true, "kinetic_energy": "O 83%, Mo 15%", "motion": "turns MoO₄ groups"}, {"frequency_cm-1": 207, "symmetry": "Bg", "relative_intensity": null, "raman_active": true, "kinetic_energy": "O 95%", "motion": "turns MoO₄ groups"}, {"frequency_cm-1": 209, "symmetry": "Au (∥ b)", "relative_intensity": 3, "raman_active": false, "kinetic_energy": "O 65%, La 29%", "motion": "turns MoO₄ groups"}, {"frequency_cm-1": 210, "symmetry": "Bu (⊥ b)", "relative_intensity": 5, "raman_active": false, "kinetic_energy": "O 79%", "motion": "turns MoO₄ groups"}, {"frequency_cm-1": 210, "symmetry": "Ag", "relative_intensity": null, "raman_active": true, "kinetic_energy": "O 90%", "motion": "turns MoO₄ groups"}, {"frequency_cm-1": 216, "symmetry": "Bg", "relative_intensity": null, "raman_active": true, "kinetic_energy": "O 82%", "motion": "turns MoO₄ groups"}, {"frequency_cm-1": 233, "symmetry": "Ag", "relative_intensity": null, "raman_active": true, "kinetic_energy": "O 76%, Mo 17%", "motion": "turns MoO₄ groups"}, {"frequency_cm-1": 234, "symmetry": "Bg", "relative_intensity": null, "raman_active": true, "kinetic_energy": "O 85%", "motion": "turns MoO₄ groups"}, {"frequency_cm-1": 234, "symmetry": "Bu (⊥ b)", "relative_intensity": 0, "raman_active": false, "kinetic_energy": "O 87%", "motion": "turns MoO₄ groups"}, {"frequency_cm-1": 246, "symmetry": "Ag", "relative_intensity": null, "raman_active": true, "kinetic_energy": "O 95%", "motion": "turns MoO₄ groups"}, {"frequency_cm-1": 248, "symmetry": "Au (∥ b)", "relative_intensity": 0, "raman_active": false, "kinetic_energy": "O 95%", "motion": "turns MoO₄ groups"}, {"frequency_cm-1": 250, "symmetry": "Bg", "relative_intensity": null, "raman_active": true, "kinetic_energy": "O 88%", "motion": "turns MoO₄ groups"}, {"frequency_cm-1": 259, "symmetry": "Au (∥ b)", "relative_intensity": 17, "raman_active": false, "kinetic_energy": "O 87%", "motion": "bends MoO₄ groups"}, {"frequency_cm-1": 289, "symmetry": "Bu (⊥ b)", "relative_intensity": 9, "raman_active": false, "kinetic_energy": "O 93%", "motion": "bends MoO₄ groups"}, {"frequency_cm-1": 289, "symmetry": "Bg", "relative_intensity": null, "raman_active": true, "kinetic_energy": "O 89%", "motion": "bends MoO₄ groups"}, {"frequency_cm-1": 289, "symmetry": "Ag", "relative_intensity": null, "raman_active": true, "kinetic_energy": "O 89%", "motion": "bends MoO₄ groups"}, {"frequency_cm-1": 299, "symmetry": "Au (∥ b)", "relative_intensity": 0, "raman_active": false, "kinetic_energy": "O 93%", "motion": "bends MoO₄ groups"}, {"frequency_cm-1": 306, "symmetry": "Ag", "relative_intensity": null, "raman_active": true, "kinetic_energy": "O 95%", "motion": "bends MoO₄ groups"}, {"frequency_cm-1": 308, "symmetry": "Bu (⊥ b)", "relative_intensity": 9, "raman_active": false, "kinetic_energy": "O 86%", "motion": "bends MoO₄ groups"}, {"frequency_cm-1": 313, "symmetry": "Bu (⊥ b)", "relative_intensity": 8, "raman_active": false, "kinetic_energy": "O 85%", "motion": "bends MoO₄ groups"}, {"frequency_cm-1": 318, "symmetry": "Au (∥ b)", "relative_intensity": 0, "raman_active": false, "kinetic_energy": "O 93%", "motion": "bends MoO₄ groups"}, {"frequency_cm-1": 320, "symmetry": "Bg", "relative_intensity": null, "raman_active": true, "kinetic_energy": "O 87%", "motion": "bends MoO₄ groups"}, {"frequency_cm-1": 328, "symmetry": "Ag", "relative_intensity": null, "raman_active": true, "kinetic_energy": "O 99%", "motion": "bends MoO₄ groups"}, {"frequency_cm-1": 331, "symmetry": "Au (∥ b)", "relative_intensity": 0, "raman_active": false, "kinetic_energy": "O 96%", "motion": "bends MoO₄ groups"}, {"frequency_cm-1": 338, "symmetry": "Ag", "relative_intensity": null, "raman_active": true, "kinetic_energy": "O 97%", "motion": "bends MoO₄ groups"}, {"frequency_cm-1": 347, "symmetry": "Bu (⊥ b)", "relative_intensity": 4, "raman_active": false, "kinetic_energy": "O 97%", "motion": "bends MoO₄ groups"}, {"frequency_cm-1": 350, "symmetry": "Bg", "relative_intensity": null, "raman_active": true, "kinetic_energy": "O 96%", "motion": "bends MoO₄ groups"}, {"frequency_cm-1": 357, "symmetry": "Au (∥ b)", "relative_intensity": 0, "raman_active": false, "kinetic_energy": "O 94%", "motion": "bends MoO₄ groups"}, {"frequency_cm-1": 364, "symmetry": "Au (∥ b)", "relative_intensity": 0, "raman_active": false, "kinetic_energy": "O 94%", "motion": "bends MoO₄ groups"}, {"frequency_cm-1": 364, "symmetry": "Bg", "relative_intensity": null, "raman_active": true, "kinetic_energy": "O 95%", "motion": "bends MoO₄ groups"}, {"frequency_cm-1": 368, "symmetry": "Ag", "relative_intensity": null, "raman_active": true, "kinetic_energy": "O 96%", "motion": "bends MoO₄ groups"}, {"frequency_cm-1": 371, "symmetry": "Bu (⊥ b)", "relative_intensity": 3, "raman_active": false, "kinetic_energy": "O 97%", "motion": "bends MoO₄ groups"}, {"frequency_cm-1": 374, "symmetry": "Bg", "relative_intensity": null, "raman_active": true, "kinetic_energy": "O 92%", "motion": "bends MoO₄ groups"}, {"frequency_cm-1": 379, "symmetry": "Ag", "relative_intensity": null, "raman_active": true, "kinetic_energy": "O 96%", "motion": "bends MoO₄ groups"}, {"frequency_cm-1": 382, "symmetry": "Bu (⊥ b)", "relative_intensity": 0, "raman_active": false, "kinetic_energy": "O 92%", "motion": "bends MoO₄ groups"}, {"frequency_cm-1": 388, "symmetry": "Bg", "relative_intensity": null, "raman_active": true, "kinetic_energy": "O 96%", "motion": "bends MoO₄ groups"}, {"frequency_cm-1": 390, "symmetry": "Ag", "relative_intensity": null, "raman_active": true, "kinetic_energy": "O 96%", "motion": "bends MoO₄ groups"}, {"frequency_cm-1": 398, "symmetry": "Au (∥ b)", "relative_intensity": 9, "raman_active": false, "kinetic_energy": "O 96%", "motion": "bends MoO₄ groups"}, {"frequency_cm-1": 406, "symmetry": "Bg", "relative_intensity": null, "raman_active": true, "kinetic_energy": "O 93%", "motion": "bends MoO₄ groups"}, {"frequency_cm-1": 412, "symmetry": "Ag", "relative_intensity": null, "raman_active": true, "kinetic_energy": "O 94%", "motion": "bends MoO₄ groups"}, {"frequency_cm-1": 414, "symmetry": "Au (∥ b)", "relative_intensity": 0, "raman_active": false, "kinetic_energy": "O 97%", "motion": "bends MoO₄ groups"}, {"frequency_cm-1": 421, "symmetry": "Bu (⊥ b)", "relative_intensity": 0, "raman_active": false, "kinetic_energy": "O 91%", "motion": "bends MoO₄ groups"}, {"frequency_cm-1": 721, "symmetry": "Bu (⊥ b)", "relative_intensity": 76, "raman_active": false, "kinetic_energy": "O 77%, Mo 23%", "motion": "stretches Mo–O antisymmetrically"}, {"frequency_cm-1": 722, "symmetry": "Au (∥ b)", "relative_intensity": 57, "raman_active": false, "kinetic_energy": "O 78%, Mo 22%", "motion": "stretches Mo–O antisymmetrically"}, {"frequency_cm-1": 733, "symmetry": "Bu (⊥ b)", "relative_intensity": 50, "raman_active": false, "kinetic_energy": "O 76%, Mo 24%", "motion": "stretches Mo–O antisymmetrically"}, {"frequency_cm-1": 741, "symmetry": "Ag", "relative_intensity": null, "raman_active": true, "kinetic_energy": "O 81%, Mo 19%", "motion": "stretches Mo–O antisymmetrically"}, {"frequency_cm-1": 741, "symmetry": "Bg", "relative_intensity": null, "raman_active": true, "kinetic_energy": "O 80%, Mo 20%", "motion": "stretches Mo–O antisymmetrically"}, {"frequency_cm-1": 762, "symmetry": "Bg", "relative_intensity": null, "raman_active": true, "kinetic_energy": "O 78%, Mo 22%", "motion": "stretches Mo–O antisymmetrically"}, {"frequency_cm-1": 770, "symmetry": "Au (∥ b)", "relative_intensity": 52, "raman_active": false, "kinetic_energy": "O 82%, Mo 18%", "motion": "stretches Mo–O antisymmetrically"}, {"frequency_cm-1": 782, "symmetry": "Ag", "relative_intensity": null, "raman_active": true, "kinetic_energy": "O 81%, Mo 19%", "motion": "stretches Mo–O antisymmetrically"}, {"frequency_cm-1": 810, "symmetry": "Bu (⊥ b)", "relative_intensity": 100, "raman_active": false, "kinetic_energy": "O 78%, Mo 22%", "motion": "stretches Mo–O antisymmetrically"}, {"frequency_cm-1": 811, "symmetry": "Au (∥ b)", "relative_intensity": 22, "raman_active": false, "kinetic_energy": "O 82%, Mo 18%", "motion": "stretches Mo–O antisymmetrically"}, {"frequency_cm-1": 811, "symmetry": "Ag", "relative_intensity": null, "raman_active": true, "kinetic_energy": "O 78%, Mo 21%", "motion": "stretches Mo–O antisymmetrically"}, {"frequency_cm-1": 821, "symmetry": "Bg", "relative_intensity": null, "raman_active": true, "kinetic_energy": "O 78%, Mo 22%", "motion": "stretches Mo–O antisymmetrically"}, {"frequency_cm-1": 825, "symmetry": "Bu (⊥ b)", "relative_intensity": 53, "raman_active": false, "kinetic_energy": "O 82%, Mo 18%", "motion": "stretches Mo–O antisymmetrically"}, {"frequency_cm-1": 838, "symmetry": "Ag", "relative_intensity": null, "raman_active": true, "kinetic_energy": "O 78%, Mo 22%", "motion": "stretches Mo–O antisymmetrically"}, {"frequency_cm-1": 840, "symmetry": "Bg", "relative_intensity": null, "raman_active": true, "kinetic_energy": "O 79%, Mo 21%", "motion": "stretches Mo–O antisymmetrically"}, {"frequency_cm-1": 863, "symmetry": "Bu (⊥ b)", "relative_intensity": 16, "raman_active": false, "kinetic_energy": "O 82%, Mo 18%", "motion": "stretches Mo–O antisymmetrically"}, {"frequency_cm-1": 889, "symmetry": "Au (∥ b)", "relative_intensity": 4, "raman_active": false, "kinetic_energy": "O 81%, Mo 19%", "motion": "stretches Mo–O antisymmetrically"}, {"frequency_cm-1": 904, "symmetry": "Bg", "relative_intensity": null, "raman_active": true, "kinetic_energy": "O 93%", "motion": "stretches Mo–O"}, {"frequency_cm-1": 911, "symmetry": "Ag", "relative_intensity": null, "raman_active": true, "kinetic_energy": "O 98%", "motion": "stretches Mo–O symmetrically"}, {"frequency_cm-1": 917, "symmetry": "Au (∥ b)", "relative_intensity": 2, "raman_active": false, "kinetic_energy": "O 97%", "motion": "stretches Mo–O symmetrically"}, {"frequency_cm-1": 919, "symmetry": "Bu (⊥ b)", "relative_intensity": 8, "raman_active": false, "kinetic_energy": "O 97%", "motion": "stretches Mo–O symmetrically"}, {"frequency_cm-1": 919, "symmetry": "Bg", "relative_intensity": null, "raman_active": true, "kinetic_energy": "O 87%", "motion": "stretches Mo–O"}, {"frequency_cm-1": 929, "symmetry": "Ag", "relative_intensity": null, "raman_active": true, "kinetic_energy": "O 96%", "motion": "stretches Mo–O"}, {"frequency_cm-1": 930, "symmetry": "Au (∥ b)", "relative_intensity": 8, "raman_active": false, "kinetic_energy": "O 96%", "motion": "stretches Mo–O"}]}, "structure": {"cell": {"a": 7.594, "b": 11.909, "c": 12.035, "beta": 108.26}, "sites": [["La", "8f", 0.1706, 0.1236, 0.0908], ["Mo", "4e", 0, 0.8751, 0.25], ["Mo", "8f", 0.1656, 0.3708, 0.5746], ["O", "8f", 0.0169, 0.447, 0.9007], ["O", "8f", 0.0621, 0.2748, 0.4616], ["O", "8f", 0.1203, 0.2036, 0.8797], ["O", "8f", 0.157, 0.0442, 0.4576], ["O", "8f", 0.1622, 0.0385, 0.7168], ["O", "8f", 0.232, 0.1978, 0.291]], "relaxed_in": "r²SCAN", "starting_structure": "a calculated one from the Materials Project"}, "ground_state": {"method": "r²SCAN", "program": "dft", "energy_above_hull_meV_per_atom": 0, "magnetic_order": "none"}, "notes_on_the_results": {"notes": ["The Born charges, as means over directions and each element's atoms, are 4.88 for La, 4.60 for Mo and −1.96 for O. A line's dipole needn't follow from the mean Born charges, since their principal values run from −4.14 to −0.68 for O."]}, "run_times": {"this_property": ["r²SCAN DFPT Γ-point phonons, permittivity and Born charges with their ground state (34 atoms, 18 k-points, further k-points of its own for the field's response): 4.8 min on 4 vCPUs (AMD EPYC 9R45)."]}}